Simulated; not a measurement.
{"property": "capture of carriers at a defect's level", "host": "zinc-blende GaAs", "formula": "GaAs", "space_group": "F-43m", "defect": "B on a site of Ga next to O on a site of As", "symbol": "B_Ga–O_As", "level": "(-2/-3)", "series": ["Capture at the levels of B_Ga–O_As in zinc-blende GaAs", "Capture at the (-2/-3) level of B_Ga in zinc-blende GaAs, alone and with a neighbouring defect", "Capture at the (-2/-3) level of O_As in zinc-blende GaAs, alone and with a neighbouring defect"], "method": "Every value is calculated by DFT, and not measured, in our plane-wave PAW DFT code. Each is under its method's name: the screened hybrid HSE06; DD-r²SCAN, which is r²SCAN with a share of 1/ε∞ = 0.086 of unscreened exact exchange; the middle-range hybrid HISS; or plain r²SCAN, whose gap is too narrow. The cell has 216 sites, on r²SCAN's lattice, with one mean-value k-point and smooth cutoffs centred on 510 eV (HSE06 and HISS) and 540 eV (DD-r²SCAN and r²SCAN). The defect's runs and the band edges take large frozen cores for As. Each charge's start came from a search of many sites, shapes and spins in r²SCAN and HSE06, on an earlier build. HSE06 relaxed those starts. To find two states that a downhill path joins, one charge's structure is then given the other charge and relaxed. Each method relaxed both states at those spins, and followed each along the line through the minima, with closed shells kept unpolarised. Lower electronic states were searched for at both minima's structures, and not at the other points. The points take a looser SCF tolerance than the default, which moved a test's energy by under 0.2 meV. Where the carrier leaves its orbital on the defect, the difference of the two curves is extended as a straight line. Levels have Kumagai and Oba's correction (Phys. Rev. B 89, 195205), and count from that method's own band edges. The ions beyond the cell are added, as a second vibration that a point charge displaces, to the relaxation energies, Huang–Rhys factors, light, barriers and cross-sections. Cross-sections follow Alkauskas, Yan and Van de Walle (Phys. Rev. B 90, 075202), on each method's anharmonic curves. All take HSE06's electron–phonon coupling with the bands within 26 meV of the edge, uncorrected for the cell's charge, and a point charge's Sommerfeld factor at HSE06's harmonic mean mass. That analysis is by our own code. There is no spin–orbit coupling, dispersion term, vibrational entropy or narrowing of the gap by vibrations.", "lab_check": {"result": "This kind missed most of the marks that were set before it was compared with measurements. Only its levels passed. The figures are HSE06's, mostly for Si, Ge and GaN, and no gate oxide or silicon nitride was checked.", "levels": "Passed in HSE06 and DD-r²SCAN, and missed in the other two. 55 of 57 were found, and missed by 0.13 eV on average (10% of the gap), and by up to 0.67. DD-r²SCAN's missed by 0.13, HISS's by 0.18 and r²SCAN's by 0.28. Differences within a host missed by 0.14 eV, which is 90% of their mean size, though those over 0.2 eV had the right sign in 93% of pairs. The only three in oxides (Ga₂O₃ and ZnO) were all about 0.4 eV too shallow (34 to 71% of their depth). HSE06's gaps of GaN and AlN are 8% too narrow, and the other hybrids' 5 to 16% too wide. Oxides' gaps may be further off.", "relaxation_energies": "Missed. 20 were too large by 0.17 eV on average (53% of the measured mean), as an offset and not a factor, and the other hybrids' were larger still. In GaN about 0.07 eV of that comes from how the measured ones are defined. Changes within a host were good to 28%, and those over 0.1 eV had the right sign in 96% of pairs. Ten phonon energies were 37% too low, largely as they leave out the ions beyond the cell.", "light": "Missed. All 16 energies were too low, by 0.45 eV on average (17%; DD-r²SCAN's missed by 12% and HISS's by 11%) and by up to 1.3 in ZnO, though changes over 0.2 eV within a host all had the right sign. Ten widths in GaN were within 11% on average, but their order was unreliable.", "cross_sections": "Missed badly. 30 of 44 got a value. The 16 that release under three times their relaxation energy were off by a median factor of 10, and by up to 10⁵. The other 14 were off by a median factor of about 6,000, and by up to 10¹⁰ or more, nearly all too low, as were all 7 at attractive centres.", "barriers": "Missed. The cross-sections' own had a value for only 11, which missed by 0.02 eV on average, or as much as their size. Of the 16 classical barriers on the curves, 8 were under 0.1 eV, and the rest were 0.12 to 2.3 eV. So a high barrier or a small cross-section here doesn't show that the real capture is slow."}, "known_error": "A random sample, of 69 levels of 25 defects, was repeated in HSE06 in a cell about twice as large, at one k-point. In gaps over 2 eV the levels moved by 0.3% of the gap on average, the relaxation energies by 1.5% of their mean and the barriers by 5% of theirs. In narrower gaps those were 1.3%, 7% and 27%, the last mostly in a few cases. Cross-sections typically moved under twofold, but at worst by over 10⁵ (in Ge). By the later, fuller set of those repeats, about one in nine distances between the minima, and one in seven Huang–Rhys factors, moved by 10% or more. Searching 26 crossings in all coordinates changed their barriers by about 20% of their mean, and lowered 5 by over 0.1 eV. In a small cell, VASP's HSE06 repeated 172 sums of the two relaxation energies to 0.3% of their mean in the wider gaps, and to 0.5% in the narrower. In one more it ended in another electronic state, and was 55% higher. A barrier that rests on an extended curve is rough. Searching 61 defects again, with three times the random moves, found a lower state at 7 of their 183 stable charges (4%).", "definitions": "Q is the mass-weighted distance along the straight line from the higher charge's minimum (x = 0) to the lower's (x = 1). A charge's relaxation energy is its energy at the other's structure above its own minimum. Its phonon energy is from the cell's curvature along Q about that minimum, and its Huang–Rhys factor counts the phonons in its relaxation. A barrier on the curves is the least classical energy at which the two states meet, with the carrier at its band's edge. Tunnelling or a crossing off the line can make a real activation energy far lower, and a repulsive centre's field adds to it. Marcus's is (released − λ)²/4λ, for the mean relaxation energy λ, where the two are within twofold. A capture is inverted if it releases more than the final charge's relaxation energy. Light's energies are vertical ones, between the level and that band's edge. They're given where they lie in the gap and both charges keep the carrier on the defect, and don't show that it glows. A width is at half height, for a Gaussian. It takes one vibration along the line for all those in the cell, and so is narrower than they would give wherever soft and stiff ones both take part. A cross-section is for direct capture by many phonons alone, into one final structure, and is the coefficient over √(3kT/m), with the density-of-states mass. It leaves out capture through excited or hydrogen-like states, other vibrations, Auger capture and light, so a real one can be far larger. The carrier is taken to be in its band, though many oxides trap holes by themselves. A host's atom between the sites, with an empty site beside it, has sometimes just swung aside by about 1 Å, with its bonds whole. A small v is a vacancy.", "notes_with_values_in_HSE06_unless_they_name_another_method": ["Some of these results are doubtful; see the notes after them."], "band_gap_eV": {"HSE06": 1.35, "DD-r²SCAN": 1.35, "HISS": 1.72, "r²SCAN": 0.96}, "level_above_valence_band_eV": {"HSE06": 0.99, "DD-r²SCAN": 0.99, "HISS": 1.15, "r²SCAN": 0.77}, "distance_between_the_minima_u½Å": {"HSE06": 2.39, "DD-r²SCAN": 2.32, "HISS": 2.31, "r²SCAN": 2.28}, "longest_move_of_an_atom_Å": {"HSE06": 0.16, "DD-r²SCAN": 0.16, "HISS": 0.15, "r²SCAN": 0.16}, "part_of_each_relaxation_energy_from_ions_beyond_the_cell_eV": 0.01, "states": [{"charge": -2, "net_spin_μB": 1, "structure_in_HSE06": "One B lies 0.44 Å from a 4-fold site of As, with 1 O at 1.26 Å and 2 Ga at 2.21 Å. One O lies 0.92 Å from a 4-fold site of As, with 1 B at 1.26 Å and 1 Ga at 1.90 Å. A 4-fold site of Ga is empty, 2.80 Å from the B and 2.62 Å from the O. Those two atoms are 1.26 Å apart.", "relaxation_energy_eV": {"HSE06": 0.25, "DD-r²SCAN": 0.23, "HISS": 0.29, "r²SCAN": 0.19}, "phonon_energy_meV": {"HSE06": 18, "DD-r²SCAN": 18, "HISS": 20, "r²SCAN": 17}, "Huang_Rhys_factor": {"HSE06": 13.0, "DD-r²SCAN": 12.0, "HISS": 14.0, "r²SCAN": 10.0}}, {"charge": -3, "net_spin_μB": 0, "structure_in_HSE06": "One B lies 0.35 Å from a 4-fold site of As, with 1 O at 1.30 Å and 2 Ga at 2.12 Å. One O lies between the sites, with 1 B at 1.30 Å and 1 Ga at 1.84 Å. A 4-fold site of Ga is empty, 2.72 Å from the B and 2.52 Å from the O. Those two atoms are 1.30 Å apart.", "relaxation_energy_eV": {"HSE06": 0.27, "DD-r²SCAN": 0.25, "HISS": 0.3, "r²SCAN": 0.22}, "phonon_energy_meV": {"HSE06": 20, "DD-r²SCAN": 20, "HISS": 22, "r²SCAN": 19}, "Huang_Rhys_factor": {"HSE06": 13.0, "DD-r²SCAN": 12.0, "HISS": 14.0, "r²SCAN": 11.0}}], "electron_capture": {"reaction": "B_Ga–O_As(-2) + e⁻ → B_Ga–O_As(-3)", "centre": "repulsive", "energy_released_eV": {"HSE06": 0.36, "DD-r²SCAN": 0.36, "HISS": 0.57, "r²SCAN": 0.18}, "barrier_on_the_curves_eV": {"HSE06": 0.01, "DD-r²SCAN": 0.01, "HISS": 0.06, "r²SCAN": 0.0}, "Marcus's_barrier_eV": {"HSE06": 0.01, "DD-r²SCAN": 0.01, "HISS": 0.07, "r²SCAN": 0.0}, "emitted_light_eV": {"HSE06": 0.09, "DD-r²SCAN": 0.11, "HISS": 0.27}, "its_width_at_0_K_eV": {"HISS": 0.19}, "absorbed_light_that_frees_the_carrier_eV": {"HSE06": 0.61, "DD-r²SCAN": 0.59, "HISS": 0.86, "r²SCAN": 0.37}, "doubts_on_the_cross_section": "The coupling along the line is very weak, as it is where symmetry forbids it, so other vibrations, or a band just past the edge, may carry the capture.", "direct_multiphonon_cross_section_at_300_K_cm²": {"HSE06": 9.2e-20, "DD-r²SCAN": 8.4e-20, "HISS": 2e-20, "r²SCAN": 7.2e-20}, "its_range_among_the_hybrids_in_decades": 0.7, "in_HSE06": {"coupling_eV_per_u½Å": 0.0003, "coupling_taken_at": "B_Ga–O_As(-3)", "Sommerfeld_factor_at_300_K": 0.064, "coefficient_at_300_K_cm³_per_s": 4.3e-12, "cross_section_cm²": {"150 K": 4.6e-20, "450 K": 1.1e-19}, "its_activation_energy_near_300_K_eV": 0.02}}, "hole_capture": {"reaction": "B_Ga–O_As(-3) + h⁺ → B_Ga–O_As(-2)", "centre": "attractive", "energy_released_eV": {"HSE06": 0.99, "DD-r²SCAN": 0.99, "HISS": 1.15, "r²SCAN": 0.77}, "barrier_rests_on_an_extended_curve_in": "HSE06, DD-r²SCAN, HISS and r²SCAN", "barrier_on_the_curves_eV": {"HSE06": 0.64, "DD-r²SCAN": 0.78, "HISS": 0.74, "r²SCAN": 0.74}, "Marcus's_barrier_eV": {"HSE06": 0.52, "DD-r²SCAN": 0.57, "HISS": 0.62, "r²SCAN": 0.4}, "emitted_light_eV": {"HSE06": 0.74, "DD-r²SCAN": 0.76, "HISS": 0.86, "r²SCAN": 0.59}, "its_width_at_0_K_eV": {"HSE06": 0.16, "DD-r²SCAN": 0.15, "HISS": 0.18, "r²SCAN": 0.12}, "absorbed_light_that_frees_the_carrier_eV": {"HSE06": 1.26, "DD-r²SCAN": 1.24, "HISS": 1.45}, "doubts_on_the_cross_section": "In HSE06 the capture releases over three times its relaxation energy, where one vibration gives far too little, and other routes usually take over. An attractive centre often captures much faster through its hydrogen-like states.", "direct_multiphonon_cross_section_at_300_K_cm²": {"HSE06": 9e-21, "DD-r²SCAN": 4.2e-22, "HISS": 7.4e-22, "r²SCAN": 4.2e-21}, "its_range_among_the_hybrids_in_decades": 1.3, "in_HSE06": {"coupling_eV_per_u½Å": 0.017, "coupling_taken_at": "B_Ga–O_As(-2)", "Sommerfeld_factor_at_300_K": 13.0, "coefficient_at_300_K_cm³_per_s": 1.4e-13, "cross_section_cm²": {"150 K": 1.2e-23, "450 K": 5.2e-19}, "its_activation_energy_near_300_K_eV": 0.27}}, "agreement_between_methods": {"the_level_lies": {"in the gap's upper half": "HSE06, DD-r²SCAN, HISS and r²SCAN"}, "the_lower_barrier_on_the_curves_is": {"the electron's": "HSE06, DD-r²SCAN, HISS and r²SCAN"}, "the_electron's_capture_is": {"inverted": "HSE06, DD-r²SCAN and HISS", "not inverted": "r²SCAN"}, "the_hole's_capture_is": {"inverted": "HSE06, DD-r²SCAN, HISS and r²SCAN"}, "range_of_λ_among_the_hybrids_as_percent_of_its_mean": 20}, "atoms_in_HSE06": {"orbital_that_takes_the_carrier": "By Löwdin's projections at x = 0.5 and one k-point, which can make like atoms differ, it has 17% on B1 (mostly p), 15% on Ga3 (mostly p), 15% on O1 (mostly p) and 15% on Ga2 (mostly p), and 11% on the half of the atoms that is furthest from the defect.", "bonds_and_near_distances_that_change_most_Å_from_-2_to_-3": ["Ga3–B1 2.211 → 2.119", "Ga2–B1 2.209 → 2.118", "Ga1–O1 1.902 → 1.844", "Ga3–As4 2.469 → 2.512", "Ga2–As5 2.470 → 2.510", "B1–O1 1.264 → 1.302"], "columns": "atom | place at x = 0, in Å from the defect's middle | move to x = 1, in Å | moments at x = 0 and 1, in μB | Bader charges likewise", "nearest_atoms": ["B1 | 1.01 -0.39 -0.39 | -0.09 0.02 0.02 | 0.17 0.00 | 0.77 0.73", "O1 | -0.17 -0.70 -0.70 | -0.14 0.07 0.03 | 0.17 0.00 | -1.51 -1.54", "Ga1 | -1.10 -1.88 -1.88 | 0.01 0.04 0.04 | 0.01 0.00 | 1.07 1.12", "As1 | -2.08 2.32 -0.15 | 0.01 0.00 -0.01 | 0.00 0.00 | -0.62 -0.61", "As2 | 0.44 2.32 2.31 | 0.02 0.00 0.00 | 0.00 0.00 | -0.65 -0.65", "As3 | -2.10 -0.16 2.32 | 0.01 -0.01 0.00 | 0.00 0.00 | -0.62 -0.61", "Ga2 | 2.07 -1.64 1.10 | -0.12 0.07 -0.06 | 0.15 0.00 | 0.76 0.69", "Ga3 | 2.07 1.10 -1.63 | -0.12 -0.05 0.08 | 0.15 0.00 | 0.75 0.69", "As4 | 3.42 -0.32 -3.14 | -0.02 0.04 0.02 | 0.03 0.00 | -0.82 -0.83", "As5 | 3.42 -3.14 -0.32 | -0.02 0.02 0.03 | 0.03 0.00 | -0.82 -0.83"]}, "curves_in_HSE06": {"columns": "x | Q in u½Å | the cell's energy in eV above its own minimum, of B_Ga–O_As(-2) | of B_Ga–O_As(-3). Brackets mark a point that the curve leaves out, as one charge's electrons are changing their state there or before it, and a dash one that wasn't obtained.", "points": ["-3.62 | -8.65 | 2.551 | (3.792)", "-2.57 | -6.14 | 1.376 | (2.616)", "-1.64 | -3.91 | 0.585 | 1.564", "-0.77 | -1.84 | 0.135 | 0.753", "0.00 | 0.00 | 0.000 | 0.252", "0.25 | 0.60 | 0.015 | 0.143", "0.50 | 1.20 | 0.059 | 0.065", "0.75 | 1.79 | 0.133 | 0.016", "1.00 | 2.39 | 0.236 | 0.000", "1.73 | 4.15 | (0.598) | 0.147", "2.47 | 5.91 | – | 0.610", "3.21 | 7.68 | – | 1.408", "3.98 | 9.51 | – | 2.607"]}, "host_crystal": {"primitive_cell_Å": ["2.8340 -2.8341 0.0000", "-2.8340 0.0000 -2.8340", "2.8340 2.8341 0.0000"], "supercell_matrix": [[3, 6, 3], [3, 0, 3], [3, 0, -3]], "nearest_image_Å": 17, "means_over_directions_in_r²SCAN": {"optical_permittivity": 11.67, "static_permittivity": 13.6, "mean_longitudinal_optical_phonon_meV": 36}, "masses_of_one_band_and_valley_in_HSE06": {"electron": {"density_of_states": 0.061, "harmonic_mean": 0.061}, "hole": {"density_of_states": 0.58, "harmonic_mean": 0.13}}}, "notes_on_the_results": {"notes_with_values_in_HSE06_unless_they_name_another_method": ["B_Ga–O_As(-2) is never the lowest charge (a negative U), by at least 0.15 eV: -1 and -3 are equal at 1.14 eV from the valence band's edge.", "In B_Ga–O_As(-3), O has left its site.", "In this host bonds that should be equal can come out slightly unequal. "]}, "run_times": ["HSE06 relaxation and search for lower electronic states in our DFT code, 3 runs (216 atoms): 52 to 55 s each on one H100.", "HSE06 in our DFT code: both charges' relaxations, the points of both curves, and the searches for lower electronic states (216 atoms): 465 s on one H100.", "HSE06 relaxation of the perfect supercell, and band edges in the primitive cell, in our DFT code (216 atoms): 16 s on one H100.", "HSE06 electron–phonon couplings with the band edges in our DFT code (216 atoms): 532 s on one H100.", "DD-r²SCAN in our DFT code: both charges' relaxations, the points of both curves, and the searches for lower electronic states (216 atoms): 527 s on one H100.", "DD-r²SCAN relaxation of the perfect supercell, and band edges in the primitive cell, in our DFT code (216 atoms): 33 s on one H100.", "HISS in our DFT code: both charges' relaxations, the points of both curves, and the searches for lower electronic states (216 atoms): 605 s on one H100.", "HISS relaxation of the perfect supercell, and band edges in the primitive cell, in our DFT code (216 atoms): 32 s on one H100.", "r²SCAN in our DFT code: both charges' relaxations, the points of both curves, and the searches for lower electronic states (216 atoms): 3,221 s on 32 vCPUs (Intel Xeon 6975P-C).", "r²SCAN relaxation of the perfect supercell, and band edges in the primitive cell, in our DFT code (216 atoms): 182 s on 32 vCPUs (Intel Xeon)."]}